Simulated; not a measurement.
{"formula": "NiGa2S4", "space_group": "C2", "property": "relaxed structure and formation energy", "method": {"name": "r²SCAN", "program": "dft", "known_error": "On compounds other than oxides and halides in our tests, it missed measured formation enthalpies by 0.06 eV per atom and volumes by 1.6% on average. Its competing phases and elements may have used any of our builds. Put on one zero, their energies agreed within 0.13 meV per atom in nine of ten, but about one magnetic run in fifty ended in another state."}, "notes": ["A learned potential took the relaxation's first steps, and DFT finished it. No distortion of lower symmetry was looked for, except any that an order of spins or orbitals brings, so the crystal may be unstable against one.", "The hull is built from a list of measured and predicted phases of these elements, in the same method. Most of those were relaxed by a learned potential and then loosely by DFT, which in a few left the potential's cell as it was.", "In our tests the cohesive energies of 22 transition metals missed by 0.4 eV per atom on average, and a compound carries its elements' errors in proportion.", "A label such as S1 counts that element's sites, in the structure's order.", "Its gap is called direct or indirect in the zone of the magnetic cell, which is twice as large as the crystal's primitive cell and folds its bands.", "r²SCAN can choose the wrong magnetic order, or give one to a crystal that really has none."], "caution": "Some of these results are doubtful; see the notes after them.", "structure": {"cell": {"a": 11.818, "b": 5.039, "c": 5.245, "beta": 113.43}, "sites": [["Ni", "2a", 0, 0, 0], ["Ga", "4c", 0.249, 0.4702, 0.2469], ["S", "4c", 0.1201, 0.7153, 0.8764], ["S", "4c", 0.1235, 0.2181, 0.3874]], "relaxed_in": "r²SCAN", "before_relaxation": {"source": "a calculated one from the Alexandria database", "space_group": "I-42m", "cell": {"a": 5.169, "c": 10.964}, "sites": [["Ni", "2a", 0, 0, 0], ["Ga", "4d", 0, 0.5, 0.25], ["S", "8i", 0.249, 0.249, 0.1208]]}}, "values": {"formation_energy_eV_per_atom": -0.691, "energy_above_hull_meV_per_atom": 53, "cohesive_energy_eV_per_atom": 3.85, "band_gap_eV": 0.67, "gap_is_direct": false, "least_direct_gap_eV": 0.89, "density_g_per_cm3": 3.78, "volume_Å3_per_atom": 20.47, "magnetic_order": "antiferromagnetic", "kind_of_order_is_decided_in_this_method": true, "net_moment_μB_per_formula_unit": 0.0, "dimensions_of_bonding": 3, "is_polar": true, "nearest_neighbours_Å": {"Ni–S": 2.26, "Ga–S": 2.28}, "neighbours": {"Ni": "4 S (2 at 2.26 and 2 at 2.29 Å) [NiS₄ tetrahedron, angles 102 to 122°]", "Ga": "4 S (1 at 2.28, 2 at 2.29 and 1 at 2.30 Å) [GaS₄ tetrahedron, angles 104 to 114°]", "S1": "1 Ni at 2.29 Å and 2 Ga at 2.29 and 2.30 Å", "S2": "1 Ni at 2.26 Å and 2 Ga at 2.28 and 2.29 Å"}, "shortest_distances_of_other_pairs_Å": {"Ni–Ga": 3.59, "Ga–Ga": 3.62}, "lowest_mixture_of_other_formulas": [{"formula": "Ga2S3", "space_group": "Cc", "share_of_atoms": 0.714, "formation_energy_eV_per_atom": -0.813, "structure_is_from": "the Materials Project"}, {"formula": "NiS", "space_group": "P6_3/mmc", "share_of_atoms": 0.286, "formation_energy_eV_per_atom": -0.486}], "energy_above_that_mixture_meV_per_atom": 29}, "measured": ["Measured on NiGa2S4 (trigonal layered, P-3m1): optical gap 1.5 eV (single crystal, reflectance with Kramers-Kronig analysis).", "Measured on Ga2NiS4 (P-3m1): smallest direct gap 1.71 eV (0 K, direct absorption edge against temperature)."], "notes_on_the_results": {"notes": ["The crystal's relaxation began in space group I-42m with 7 atoms in the primitive cell, and didn't keep that symmetry.", "Through its 4 S, Ni shares corners with 8 Ga. Through its 4 S, Ga shares corners with 4 Ni and 4 Ga (Ga–S–Ga 104 to 106°).", "The formation energy is relative to ferromagnetic fcc Ni, α-Ga and orthorhombic S₈.", "The crystal lies 53 meV per atom above another structure of this formula, one from the Materials Project in space group P-3m1. That structure has a formation energy of −0.744 eV per atom and 20.1 Å³ per atom, and is listed with 7 atoms in its primitive cell. On its own mesh of k-points, that structure's gap is 1.2 eV in r²SCAN (a full calculation may find another magnetic order, and a gap that differs by about 1 eV). The Materials Project or the COD lists a sample in that space group.", "Without a U, the gap in r²SCAN of a compound with moments on an open d shell can be several times too narrow.", "The search for the ground state also went on from the structure and moments of another calculation of this crystal, which had ended lower than its usual starts, and whose times aren't counted here."]}, "run_times": {"relaxation_and_ground_state": ["The learned potential PET-OMat, first guess at the structure, which DFT may not use (7 atoms): 10 s on 4 vCPUs (AMD EPYC).", "r²SCAN single point, 7 runs (7 atoms): from 7 s (400 k-points, light settings) to 19 s (600 k-points, spin-polarised) on 4 vCPUs (AMD EPYC), summing to 83 s.", "r²SCAN single point, 6 runs (14 atoms, spin-polarised): from 6 s (196 k-points, light settings) to 25 s (256 k-points, light settings) on 16 vCPUs (AMD EPYC), summing to 99 s.", "r²SCAN relaxation, 3 runs (spin-polarised): from 15 s (7 atoms, 256 k-points, 6 steps) to 33 s (14 atoms, 144 k-points, 5 steps) on 16 vCPUs (AMD EPYC), summing to 72 s.", "r²SCAN single point, 3 runs (14 atoms, 140 k-points, spin-polarised): 98 s to 3.0 min each on 4 vCPUs (Intel Xeon), summing to 6.6 min.", "r²SCAN relaxation, 2 runs (14 atoms, 80 k-points, spin-polarised): 2.0 min (4 steps) and 2.3 min (5 steps) on 4 vCPUs (Intel Xeon).", "r²SCAN single point with band energies (14 atoms, 140 k-points, bands at 235 k-points, spin-polarised): 4.4 min on 16 vCPUs (Intel Xeon).", "r²SCAN single point with band energies, 2 runs (14 atoms, 140 k-points, spin-polarised): 2.3 min (bands at 15 k-points) and 3.8 min (bands at 44 k-points) on 4 vCPUs (Intel Xeon).", "Together these used 3.2 vCPU-hours."]}}